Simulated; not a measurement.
{"series": "The ions of Mo(iPrCp)2Hₙ, in the gas", "what_changes": "the number of H ligands, n", "about": "These values are gathered from the members' own records, and the series may have further members that aren't given here. A pair of members is compared in the methods that have both. The methods disagree on it if two put it in opposite orders, each by more than any stated margin, and it's otherwise too close to tell if one is within that margin. Signs are counted likewise. A percentage is null where the mean size is within the margin. Agreement between methods doesn't show that they're right.", "quantities": [{"quantity": "the vertical ionisation energy, in eV", "methods_and_checks": ["Single points in PySCF, in a triple-zeta basis with diffuse functions (quadruple zeta for CCSD(T)), on ωB97X-D3(BJ) structures, with a shared spin–orbit shift and, unless the value is vertical, zero-point energy. A member may never have been made. The check that follows covers only the members that are marked as within it. On 24 measured vertical ionisation energies of transition metals' compounds (d⁰ and d¹⁰ halides and oxides, metallocenes and two carbonyls), ωB97M-V is off by a mean of 0.22 eV (2.3%), which passes the limit of 5% that was set beforehand, as do its trends."], "members": [{"member": "Mo(iPrCp)2", "note": "It's within the check.", "ωB97M-V": 5.73, "PBE0-D3(BJ)": 5.65, "r²SCAN-D4": 5.71, "B2GP-PLYP-D3(BJ)": 5.78}, {"member": "Mo(iPrCp)2H", "ωB97M-V": 5.92, "PBE0-D3(BJ)": 5.85, "r²SCAN-D4": 5.88, "B2GP-PLYP-D3(BJ)": 5.97}, {"member": "Mo(iPrCp)2H2", "ωB97M-V": 6.09, "PBE0-D3(BJ)": 6.01, "r²SCAN-D4": 6.03, "B2GP-PLYP-D3(BJ)": 6.14}], "agreement": {"margin": 0.05, "all methods": {"on_each_member's_sign": {"agree": 3, "disagree": 0}, "on_each_pair's_order": {"agree": 3, "disagree": 0}}, "PBE0-D3(BJ) against ωB97M-V": {"on_each_member's_sign": {"agree": 3, "disagree": 0}, "on_each_pair's_order": {"agree": 3, "disagree": 0}, "mean_difference": -0.0767, "mean_absolute_difference_as_percent_of_the_mean_size": 1.3, "mean_absolute_difference_in_changes_between_members_as_percent_of_their_mean_size": 2.8}, "r²SCAN-D4 against ωB97M-V": {"on_each_member's_sign": {"agree": 3, "disagree": 0}, "on_each_pair's_order": {"agree": 3, "disagree": 0}, "mean_difference": -0.04, "mean_absolute_difference_as_percent_of_the_mean_size": 0.7, "mean_absolute_difference_in_changes_between_members_as_percent_of_their_mean_size": 11.1}, "B2GP-PLYP-D3(BJ) against ωB97M-V": {"on_each_member's_sign": {"agree": 3, "disagree": 0}, "on_each_pair's_order": {"agree": 3, "disagree": 0}, "mean_difference": 0.05, "mean_absolute_difference_as_percent_of_the_mean_size": 0.8, "mean_absolute_difference_in_changes_between_members_as_percent_of_their_mean_size": 0.0}}}, {"quantity": "the adiabatic ionisation energy, in eV", "methods_and_checks": ["Single points in PySCF, in a triple-zeta basis with diffuse functions (quadruple zeta for CCSD(T)), on ωB97X-D3(BJ) structures, with a shared spin–orbit shift and, unless the value is vertical, zero-point energy. A member may never have been made. Each ion has the lowest form that any start reached. Other isomers weren't searched for, and may lie lower. The check that follows covers only the members that are marked as within it. On 23 measured adiabatic ionisation energies of transition metals' compounds (small oxides, carbonyls, Cp compounds and three monofluorides), ωB97M-V is off by a mean of 0.22 eV (2.9%), which passes the limit of 5% that was set beforehand, as do its trends."], "members": [{"member": "Mo(iPrCp)2", "note": "It's within the check.", "ωB97M-V": 5.62, "PBE0-D3(BJ)": 5.55, "r²SCAN-D4": 5.61, "B2GP-PLYP-D3(BJ)": 5.67}, {"member": "Mo(iPrCp)2H", "note": "Mo(iPrCp)2H⁺ has 1 new Mo–H contact at a bonding distance (2.02 Å). So this value isn't comparable with an intact ion's. The triplet of Mo(iPrCp)2H⁺ lies too close to its singlet to be sure of its spin.", "ωB97M-V": 5.8, "PBE0-D3(BJ)": 5.76, "r²SCAN-D4": 5.77, "B2GP-PLYP-D3(BJ)": 5.61}, {"member": "Mo(iPrCp)2H2", "ωB97M-V": 5.92, "PBE0-D3(BJ)": 5.85, "r²SCAN-D4": 5.86, "B2GP-PLYP-D3(BJ)": 5.98}], "agreement": {"margin": 0.05, "all methods": {"on_each_member's_sign": {"agree": 3, "disagree": 0}, "on_each_pair's_order": {"agree": 2, "disagree": 1}}, "PBE0-D3(BJ) against ωB97M-V": {"on_each_member's_sign": {"agree": 3, "disagree": 0}, "on_each_pair's_order": {"agree": 3, "disagree": 0}, "mean_difference": -0.06, "mean_absolute_difference_as_percent_of_the_mean_size": 1.0, "mean_absolute_difference_in_changes_between_members_as_percent_of_their_mean_size": 10.0}, "r²SCAN-D4 against ωB97M-V": {"on_each_member's_sign": {"agree": 3, "disagree": 0}, "on_each_pair's_order": {"agree": 3, "disagree": 0}, "mean_difference": -0.0333, "mean_absolute_difference_as_percent_of_the_mean_size": 0.6, "mean_absolute_difference_in_changes_between_members_as_percent_of_their_mean_size": 16.7}, "B2GP-PLYP-D3(BJ) against ωB97M-V": {"on_each_member's_sign": {"agree": 3, "disagree": 0}, "on_each_pair's_order": {"agree": 2, "disagree": 1}, "mean_difference": -0.0267, "mean_absolute_difference_as_percent_of_the_mean_size": 1.7, "mean_absolute_difference_in_changes_between_members_as_percent_of_their_mean_size": 83.3}}}, {"quantity": "the adiabatic electron affinity, in eV", "methods_and_checks": ["Single points in PySCF, in a triple-zeta basis with diffuse functions (quadruple zeta for CCSD(T)), on ωB97X-D3(BJ) structures, with a shared spin–orbit shift and, unless the value is vertical, zero-point energy. A member may never have been made. Each ion has the lowest form that any start reached. Other isomers weren't searched for, and may lie lower. The check that follows covers only the members that are marked as within it. On 36 measured adiabatic electron affinities of transition metals' compounds (mostly oxides and carbonyls, with only two halides), ωB97M-V is off by a mean of 0.20 eV (9.8%), which passes the limit of 12% that was set beforehand, as do its trends."], "members": [{"member": "Mo(iPrCp)2", "note": "It's within the check.", "ωB97M-V": 0.51, "PBE0-D3(BJ)": 0.53, "r²SCAN-D4": 0.56, "B2GP-PLYP-D3(BJ)": 0.8}, {"member": "Mo(iPrCp)2H", "ωB97M-V": 0.69, "PBE0-D3(BJ)": 0.67, "r²SCAN-D4": 0.74, "B2GP-PLYP-D3(BJ)": 0.94}, {"member": "Mo(iPrCp)2H2", "note": "In ωB97M-V the anion lies above the neutral and a free electron, so it's at best metastable.", "ωB97M-V": -0.41, "PBE0-D3(BJ)": -0.49, "r²SCAN-D4": -0.32, "B2GP-PLYP-D3(BJ)": -0.61}], "agreement": {"margin": 0.05, "all methods": {"on_each_member's_sign": {"agree": 3, "disagree": 0}, "on_each_pair's_order": {"agree": 3, "disagree": 0}}, "PBE0-D3(BJ) against ωB97M-V": {"on_each_member's_sign": {"agree": 3, "disagree": 0}, "on_each_pair's_order": {"agree": 3, "disagree": 0}, "mean_difference": -0.0267, "mean_absolute_difference_as_percent_of_the_mean_size": 7.5, "mean_absolute_difference_in_changes_between_members_as_percent_of_their_mean_size": 9.1}, "r²SCAN-D4 against ωB97M-V": {"on_each_member's_sign": {"agree": 3, "disagree": 0}, "on_each_pair's_order": {"agree": 3, "disagree": 0}, "mean_difference": 0.0633, "mean_absolute_difference_as_percent_of_the_mean_size": 11.8, "mean_absolute_difference_in_changes_between_members_as_percent_of_their_mean_size": 3.6}, "B2GP-PLYP-D3(BJ) against ωB97M-V": {"on_each_member's_sign": {"agree": 3, "disagree": 0}, "on_each_pair's_order": {"agree": 3, "disagree": 0}, "mean_difference": 0.113, "mean_absolute_difference_as_percent_of_the_mean_size": 46.0, "mean_absolute_difference_in_changes_between_members_as_percent_of_their_mean_size": 44.5}}}, {"quantity": "the peak of the total cross section for ionisation by electrons, in Å²", "methods_and_checks": ["The binary-encounter-Bethe (BEB) model, on PySCF's Hartree–Fock orbitals with its threshold moved to DFT's ionisation energy, or on G₀W₀'s levels from ωB97X-D3(BJ). Both have core potentials beyond Ne. On 1 measured peak cross section of a transition metal's compound, BEB on Hartree–Fock's levels is off by 0.30 Å² (2.0%), but that is too few to judge."], "members": [{"member": "Mo(iPrCp)2", "BEB on Hartree–Fock's levels": 42.8, "BEB on G₀W₀'s levels": 50.3}, {"member": "Mo(iPrCp)2H", "BEB on Hartree–Fock's levels": 43.1, "BEB on G₀W₀'s levels": 50.5}, {"member": "Mo(iPrCp)2H2", "BEB on Hartree–Fock's levels": 44.0, "BEB on G₀W₀'s levels": 50.7}], "agreement": {"BEB on G₀W₀'s levels against BEB on Hartree–Fock's levels": {"on_each_member's_sign": {"agree": 3, "disagree": 0}, "on_each_pair's_order": {"agree": 3, "disagree": 0}, "mean_difference": 7.2, "mean_absolute_difference_as_percent_of_the_mean_size": 16.6, "mean_absolute_difference_in_changes_between_members_as_percent_of_their_mean_size": 66.7}}}, {"quantity": "the mean static electronic polarisability, in Å³", "methods_and_checks": ["ωB97M-V without its VV10 term, in PySCF, with all electrons in x2c-TZVPPall and diffuse functions. The polarisability is the electronic part alone, from the dipole in small static fields. The check that follows covers only the members that are marked as within it. On 16 measured polarisabilities (of hydrides, halides, three metallocenes and OsO4), ωB97M-V is off by a mean of 0.31 Å³ (3.6%), which passes the limit of 6% that was set beforehand, as do its trends."], "members": [{"member": "Mo(iPrCp)2", "ωB97M-V": 31.5}, {"member": "Mo(iPrCp)2H", "ωB97M-V": 31.4}, {"member": "Mo(iPrCp)2H2", "ωB97M-V": 31.5}]}]}